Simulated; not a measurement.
{"formula": "ZrS3", "space_group": "Cmcm", "property": "self-trapping of a carrier as a small polaron", "of": {"carrier": "electron"}, "method": {"name": "r²SCAN+rVV10 supercell at one k-point, searched from several distortions in PBEsol, with the carrier's self-interaction avoided by taking its energy from an orbital of the distorted, neutral cell and its forces from a run with a twentieth of it, and corrected for the cell's size", "program": "VASP 6.6.1, with our DFT code for the permittivities, and pydefect 0.10.1 for the correction", "known_error": "In 34 cases in oxides and halides, of which only three were free holes, it agreed with measurement on whether a carrier traps itself."}, "notes": ["A starting distortion around a single atom was calculated for Zr, and for no other element.", "The remaining notes are on the crystal's structure and ground state.", "The gap in r²SCAN+rVV10 is typically 20 to 30% too narrow, by our tests."], "caution": "The crystal's structure or ground state is in some doubt; see the notes after the results.", "values": {"trapping_energy_eV": 0.0}, "structure": {"cell": {"a": 5.144, "b": 18.237, "c": 3.637}, "sites": [["Zr", "4c", 0, 0.1742, 0.25], ["S", "4c", 0, 0.7233, 0.25], ["S", "8g", 0.2015, 0.9118, 0.25]], "relaxed_in": "r²SCAN+rVV10", "starting_structure": "a calculated one from the Alexandria database"}, "ground_state": {"method": "r²SCAN+rVV10", "program": "our DFT code", "energy_above_hull_meV_per_atom": 7, "magnetic_order": "none"}, "notes_on_the_results": {"notes": ["The supercell has 48 atoms, and its images lie 10.1 Å apart. In that cell, at one mean-value k-point, away from Γ, VASP relaxed two starting distortions with PBEsol, in which none bound the electron, and then the likeliest of them with r²SCAN+rVV10. In r²SCAN+rVV10, at that k-point, the undistorted cell's lowest empty orbital is 89% on Zr and 11% on S, counting only what lies within spheres about the atoms, which would miss much of it if it is s-like.", "No self-trapped electron was found. Held on a bonded pair of S that were 2.07 Å apart, it costs 0.30 eV more than a free electron at the conduction-band bottom, and is on the verge of spreading out. So the trapping energy is given as 0. A large polaron, wider than the cell, isn't ruled out.", "The remaining notes are on the crystal's structure and ground state.", "The crystal lies 7 meV per atom above another structure of this formula, one from the Materials Project in space group P2_1/m."]}, "run_times": {"this_property": ["Our DFT code, r²SCAN single point, 2 runs (8 atoms): 4 s (60 k-points) and 17 s (200 k-points) on 4 vCPUs.", "Our DFT code, r²SCAN single point with band energies, 2 runs (8 atoms, 60 k-points): 6 s (bands at 4 k-points) and 22 s (bands at 83 k-points) on 4 vCPUs.", "Our DFT code, r²SCAN DFPT Γ-point phonons, permittivity and Born charges with their ground state (8 atoms, 120 k-points, further k-points of its own for the field's response): 26 s on 16 vCPUs (AMD EPYC).", "pydefect, finite-size charge corrections, 2 runs: 2 s each on 4 vCPUs (Intel Xeon)."]}}